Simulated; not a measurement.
{"formula": "La2Zn3Sn", "space_group": "Fmmm", "property": "magnetic moments under pressure", "method": {"name": "r²SCAN, from cells of slightly less and more volume with the shape and atoms relaxed, at 0 K", "program": "dft", "known_error": "In our tests of r²SCAN on three strongly magnetic metals, the net moment's fall with pressure was within 12% of the measured one in two of them, but three times too small in YFe₂, and in 29 crystals whose d ln m/d ln V was 1 or more, another meta-GGA found no magnetic order in half, and typically differed by a factor of two in the rest."}, "notes": ["The values leave out spin–orbit coupling."], "caution": "Some of these results are doubtful; see the notes after them.", "values": {"log_moment_slope_with_log_volume": 0.33, "hydrostatic_bulk_modulus_GPa": 59.9}, "structure": {"cell": {"a": 8.091, "b": 9.212, "c": 15.891}, "sites": [["La", "8f", 0.25, 0.25, 0.25], ["La", "8g", 0.2422, 0, 0], ["Zn", "8i", 0, 0, 0.1619], ["Zn", "16m", 0, 0.2442, 0.08], ["Sn", "8i", 0, 0, 0.3344]], "relaxed_in": "r²SCAN", "starting_structure": "a calculated one from the Alexandria database"}, "ground_state": {"method": "r²SCAN", "program": "dft", "energy_above_hull_meV_per_atom": 30, "magnetic_order": "ferromagnetic"}, "notes_on_the_results": {"notes": ["With 2% less and more volume (steps of 0.02 in ln V), and the shape and atoms relaxed, in the same magnetic order, the pressure changes by +1.25 and −1.15 GPa, which is a bulk modulus of 59.9 GPa. Each 1% of volume changes a by 0.61%, b by 0.19% and c by 0.20%.", "The integral of the spin density's size, which is 0.15 μB per atom, changes by −0.56% when squeezed and by +0.76% when stretched, so d ln m/d ln V is 0.33. The net moment changes by −0.004 and +0.006 μB per formula unit.", "Its elastic constants didn't settle whether the structure is mechanically stable, and these results are for it with its symmetry kept.", "The remaining notes are on the crystal's structure and ground state.", "DFT often gives a metal weak moments that the real one lacks, so this one's may not be real."]}, "run_times": {"this_property": ["r²SCAN relaxation in a fixed cell, 6 runs (12 atoms, 288 k-points, spin-polarised): from 46 s (1 step) to 2.2 min (3 steps) on 16 vCPUs (Intel Xeon), summing to 7.9 min."]}}